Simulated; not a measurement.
{"molecule": "GeF4(NHMe2)", "what": "The cross section and rate for the ionisation of (dimethylamine)tetrafluorogermanium by electrons, with its polarisability, in the gas", "formula": "C2H7F4GeN", "ligands": {"NHMe2": "dimethylamine"}, "about": "Each species is calculated as one molecule in vacuum, in its lowest form found. Molecules are chosen to fill series, and some have never been made.", "series": ["The ions of MF4(NHMe2), in the gas", "The ions of GeF4L (L neutral), in the gas"], "method": {"structure": "The lowest form found of the neutral, a singlet, from starts that the learned potential OrbMol-v2 proposed. It was relaxed in ωB97X-D3(BJ), in PySCF.", "cross_section": "The binary-encounter-Bethe (BEB) model of Kim and Rudd (Phys. Rev. A 50, 3954), a formula with no fitted constant, on the binding and kinetic energies of Hartree–Fock orbitals from PySCF 2.15.1. Those are in def2-TZVP. The level with the largest share (97%) of the orbital that ωB97X-D3(BJ)'s ion lacks is moved to ωB97M-V's vertical ionisation energy, as is any that lies above that, and the others keep Hartree–Fock's energies, which are often too deep. The rates depend strongly on those levels, so they're rougher than the peak. It's the total over all the ions that a collision gives, but leaves out excitation followed by autoionisation. Orbitals of like energies are listed together. Atoms beyond Ne have that basis uncontracted, and SBKJC core potentials, after Huo and Kim (Chem. Phys. Lett. 319, 576). Ionisation from those cores is left out.", "on_G₀W₀'s_levels": "The same sum, on ωB97X-D3(BJ)'s orbitals in that basis, with their binding energies from PySCF's G₀W₀ (density-fitted, by analytic continuation), and with no level moved. Each estimates a band of the photoelectron spectrum, without spin–orbit coupling, though beyond about 20 eV a real band often breaks up into satellites. Levels that DFT puts deeper than 40 eV only keep DFT's energies, and are marked so. A level's make-up is Löwdin's, in the free atoms' orbitals.", "dipole_and_polarisability": "ωB97M-V without its VV10 term, in PySCF, with all electrons in x2c-TZVPPall and diffuse functions. The polarisability is the electronic part alone, from the dipole in small static fields."}, "checks_against_measurements": ["On 13 measured peak cross sections of main-group molecules (etchants, CO2 and halides of Si, Ga, Ge and Sn), BEB on Hartree–Fock's levels is off by a mean of 1.54 Å² (20.6%), and it misses the limits that were set beforehand (20% in values, 50% in their differences, and 85% of those with the right sign). Its mean signed error is -9.8%, and its largest is 3.71 Å². Its differences between related molecules are 38% off, and 10 of the 11 that are clearly not zero have the right sign. On those 13, BEB on G₀W₀'s levels is off by 22.7%, and misses the limits too. On 7 more (alcohols, oxides of nitrogen and C2H2), which are too few to judge, the two are off by 12.5% and 20.6%, or 16.1% and 19.5% with a rough value for SiMe4.", "The rates, and the cross sections away from the peak, aren't checked.", "On 240 measured photoelectron bands up to 20 eV, of 50 small closed-shell molecules with no metal (matched in order), G₀W₀ is off by a mean of 0.24 eV (1.6%) and at most 1.0 eV, which passes the limit of 3% that was set beforehand. On 58 measured first bands of closed shells, many with heavy atoms, G₀W₀ is off by a mean of 0.15 eV (1.3%) and at most 0.5 eV, which passes the limit of 3% that was set beforehand. Radicals' aren't checked.", "On 16 measured polarisabilities (of hydrides, halides, three metallocenes and OsO4), ωB97M-V is off by a mean of 0.31 Å³ (3.6%), which passes the limit of 6% that was set beforehand, as do its trends. It had no case like this one, so this counts as unchecked."], "vertical_ionisation_energy_eV": {"ωB97M-V": 11.88, "PBE0-D3(BJ)": 11.63, "r²SCAN-D4": 11.3, "B2GP-PLYP-D3(BJ)": 11.96}, "Hartree–Fock_orbitals_[binding_eV,kinetic_eV,electrons]": [[13.4, 49.1, 2, "moved to the ionisation energy"], [15.4, 36.7, 4], [16.1, 47.9, 2], [16.2, 69.8, 2], [16.3, 84.4, 4], [17.3, 74.2, 8], [17.5, 73.9, 4], [18.3, 55.0, 2], [18.9, 71.6, 4], [19.5, 48.7, 2], [20.1, 39.6, 2], [22.0, 55.1, 2], [25.2, 37.7, 2], [27.3, 37.4, 2], [35.1, 47.9, 2], [41.3, 105.5, 2], [42.5, 102.2, 6], [307.4, 435.9, 4], [426.0, 601.9, 2], [714.8, 1013.4, 8]], "BEB_cross_section_Å²": {"12 eV": 0.00799, "15 eV": 0.215, "20 eV": 1.74, "30 eV": 5.94, "50 eV": 10.5, "70 eV": 12.2, "100 eV": 12.9, "200 eV": 11.4, "500 eV": 7.29, "1000 eV": 4.57}, "its_peak": {"eV": 102, "Å²": 12.9}, "BEB_rate_coefficient_for_Maxwellian_electrons_m³_per_s": {"kT = 2 eV": {"value": 4.5e-17, "with_the_methods'_highest_and_lowest_ionisation_energies": [4.4e-17, 5.7e-17]}, "kT = 3 eV": {"value": 6.5e-16, "with_the_methods'_highest_and_lowest_ionisation_energies": [6.4e-16, 7.3e-16]}, "kT = 5 eV": {"value": 7.1e-15, "with_the_methods'_highest_and_lowest_ionisation_energies": [7e-15, 7.4e-15]}, "kT = 10 eV": {"value": 5.6e-14, "with_the_methods'_highest_and_lowest_ionisation_energies": [5.6e-14, 5.7e-14]}}, "on_G₀W₀'s_levels": {"G₀W₀_levels_[binding_eV,kinetic_eV,electrons,make-up]": [[12.4, 56.4, 2, "45% N 2p, 23% F 2p"], [13.9, 88.1, 4, "98% F 2p"], [14.4, 86.9, 2, "96% F 2p"], [14.5, 62.9, 2, "55% F 2p, 26% C 2p"], [14.8, 55.7, 2, "44% F 2p, 26% C 2p"], [14.9, 74.7, 4, "81% F 2p"], [15.1, 64.0, 4, "59% F 2p"], [15.2, 81.0, 2, "97% F 2p"], [15.6, 40.1, 2, "47% C 2p, 28% H 1s"], [15.8, 61.2, 2, "60% F 2p"], [16.8, 69.8, 4, "79% F 2p"], [17.0, 42.2, 2, "37% C 2p, 26% N 2p"], [17.8, 42.1, 2, "29% C 2p, 28% F 2p"], [18.6, 38.1, 2, "30% N 2p, 29% C 2p"], [19.9, 51.1, 2, "44% F 2p"], [22.9, 38.6, 2, "34% H 1s, 29% C 2s"], [24.5, 38.6, 2, "48% C 2s, 30% H 1s"], [30.4, 49.3, 2, "49% N 2s"], [35.4, 106.4, 2, "91% F 2s"], [36.5, 102.0, 6, "87% F 2s"], [281.3, 435.5, 4, "99% C 1s", "DFT's"], [394.7, 601.4, 2, "100% N 1s", "DFT's"], [673.0, 1012.9, 8, "100% F 1s", "DFT's"]], "BEB_cross_section_Å²": {"15 eV": 0.261, "20 eV": 2.75, "30 eV": 7.6, "50 eV": 12.6, "70 eV": 14.4, "100 eV": 15.0, "200 eV": 13.1, "500 eV": 8.26, "1000 eV": 5.17}, "its_peak": {"eV": 98, "Å²": 15.0}, "BEB_rate_coefficient_for_Maxwellian_electrons_m³_per_s": {"kT = 2 eV": 6.4e-17, "kT = 3 eV": 9.5e-16, "kT = 5 eV": 9.8e-15, "kT = 10 eV": 7.2e-14}, "agreement": "Its first level, at 12.38 eV, is 4% above ωB97M-V's vertical ionisation energy. Its peak is 16% above that on Hartree–Fock's levels, and its rate at kT = 3 eV is 46% above theirs."}, "in_ωB97M-V": {"dipole_moment_D": 6.97, "mean_polarisability_Å³": 9.36}, "atoms_in_ωB97X-D3(BJ)_Å": "Ge 0.000 0.000 0.000; F 1.050 -1.365 0.230; F -1.471 -0.167 -0.909; F -0.739 -0.111 1.560; F 0.593 1.620 0.201; C 2.356 0.423 -1.802; N 0.908 0.126 -1.883; C 0.644 -1.064 -2.724; H 2.506 1.341 -1.223; H 2.780 0.542 -2.811; H 2.854 -0.412 -1.293; H 0.439 0.926 -2.303; H 1.101 -1.938 -2.242; H -0.438 -1.219 -2.803; H 1.079 -0.929 -3.726", "run_times": ["ωB97X-D3(BJ) relaxations of a neutral species, with its vibrations, and its single points in four functionals and with spin–orbit coupling, and its ions at that structure, its Hartree–Fock orbitals and its dipole in small fields, in PySCF (15 atoms): 650 s on 8 vCPUs (AMD EPYC).", "ωB97X-D3(BJ) single points of a neutral and its cation, with the neutral's Hartree–Fock orbitals and G0W0 levels, in PySCF (15 atoms): 80 s on 8 vCPUs (AMD EPYC)."]}